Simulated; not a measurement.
{"formula": "Mo", "space_group": "Im-3m", "property": "dilute substitutional solute", "of": {"solute": "Rh"}, "method": {"name": "r²SCAN supercell, relaxed in a fixed cell and corrected for its strain", "program": "dft", "known_error": "In pure non-magnetic metals, plain r²SCAN missed 22 measured heats of solution by 0.13 eV on average and up to 0.5, 32 changes of volume by 0.6 Å³ and up to 3.8, with transition metals' the worst, and 18 bindings with a vacancy by 0.07 eV and up to 0.2, and all three heats at saturation were 0.3 to 0.7 eV too high."}, "notes": ["One atom of Rh took the place of one of Mo in a supercell of 54 atoms that repeats every 9.5 Å, and the atoms were relaxed in the fixed cell.", "No site between the atoms was calculated. Each relaxation kept its starting symmetry, so a lower form with less would have been missed. Zero-point motion and the entropy of vibrations are left out."], "values": {"replaces": "Mo", "heat_of_solution_from_its_element_eV": 0.6, "heat_of_solution_at_saturation_eV": 0.99, "change_of_volume_Å3_per_solute_atom": -1.7, "strongest_binding_with_a_neighbouring_vacancy_eV": 0.5}, "structure": {"cell": {"a": 3.151}, "sites": [["Mo", "2a", 0, 0, 0]], "relaxed_in": "r²SCAN", "starting_structure": "a measured one from the Crystallography Open Database"}, "ground_state": {"method": "r²SCAN", "program": "dft", "energy_above_hull_meV_per_atom": 0, "magnetic_order": "none"}, "notes_on_the_results": {"notes": ["Its heat of solution is 0.60 eV, counted from fcc Rh (space group Fm-3m). At saturation the heat is 0.99 eV, with a chemical potential, counted from the element at 0 K, of −0.38 eV for Rh, in equilibrium with solid MoRh₂ from Alexandria. That heat depends on how stable solid MoRh₂ really is, for which only a predicted structure was used. The higher that is, the less dissolves.", "Relaxing moves the nearest atoms: 14 Mo by under 0.01 Å on average. By the cell's stress and the host's bulk modulus, each atom of Rh would shrink the crystal by 1.7 Å³, or 11% of a mean atom's volume. The Rh has next to no moment.", "Its binding energy with a vacancy of Mo at 2.73 Å is 0.50 eV, so they attract. There the Rh moves 0.02 Å towards the empty site. With other neighbours it is 0.09 eV for Mo at 3.15 Å. Each is counted from the solute and the vacancy in cells of their own, with every cell corrected for its strain."]}, "run_times": {"this_property": ["Choice of a supercell: 3 s on 16 vCPUs (Intel Xeon).", "r²SCAN single point, 3 runs (1 atom, 24×24×24 k-mesh): 4 to 5 s each on 4 vCPUs (AMD EPYC), summing to 14 s.", "r²SCAN single point, 10 runs: from 22 s (53 atoms, 3×3×3 k-mesh, spin-polarised) to 2.2 min (53 atoms, 256 k-points) on 16 vCPUs (AMD EPYC), summing to 11 min.", "r²SCAN relaxation in a fixed cell, 8 runs (3×3×3 k-mesh): from 13 s (53 atoms, 5 steps) to 49 s (53 atoms, 6 steps) on 16 vCPUs (AMD EPYC), summing to 3.8 min.", "Together these used 4.1 vCPU-hours.", "Its runs, timed or not, include those on the perfect crystal, but not any shared ones behind its elements' energies and its competing phases."]}}